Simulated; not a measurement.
{"formula": "CaLaY14", "space_group": "Amm2", "property": "Bader charges", "method": {"name": "r²SCAN, with Bader's analysis of the density", "program": "our DFT code", "known_error": "In our tests on over 100 crystals, our DFT code's and VASP's mean charges of an element differed by 0.01 e in the median, and by about 0.3 e at most, in perchlorates, where our DFT code's match a calculation with all the electrons."}, "notes": ["Sites are numbered by element in the order of the structure's list, and are given only where an element's atoms differ by 0.05 e or more.", "A Bader charge is not an oxidation state: in a salt it's usually smaller, and in an alloy it also counts how the atoms share the space.", "Our own script averages the atoms' charges, and gives any maximum of the density on a bond between two like atoms of a non-metal or metalloid to those atoms.", "Electrons between the atoms, as in an electride, count as an atom's unless the density has a maximum there.", "The remaining notes are on the crystal's structure and ground state.", "r²SCAN can give a metal moments that are too large, or that the real one lacks, and can choose the wrong order."], "caution": "The crystal's structure or ground state is in some doubt; see the notes after the results.", "structure": {"cell": {"a": 11.842, "b": 7.314, "c": 12.657}, "sites": [["Ca", "2a", 0, 0, 0], ["La", "2a", 0, 0, 0.4996], ["Y", "2b", 0.5, 0, 0.1671], ["Y", "2b", 0.5, 0, 0.6659], ["Y", "4c", 0.2518, 0, 0.3341], ["Y", "4c", 0.2535, 0, 0.8322], ["Y", "4d", 0, 0.2496, 0.2489], ["Y", "4e", 0.5, 0.2482, 0.4165], ["Y", "8f", 0.2551, 0.2483, 0.585]], "relaxed_in": "r²SCAN", "starting_structure": "a calculated one from the Alexandria database"}, "values": {"mean_charges_e": {"Ca": 1.06, "La": -0.32, "Y": -0.01}, "charges_of_unlike_sites_e": {"Y1": 0.01, "Y2": -0.12, "Y3": 0.16, "Y4": 0.15, "Y5": -0.51, "Y6": -0.1, "Y7": 0.15}, "mean_basin_volumes_Å3": {"Ca": 18.2, "La": 41.3, "Y": 34.4}, "electrons_outside_the_atoms_per_formula_unit": 0.64}, "ground_state": {"method": "r²SCAN", "program": "our DFT code", "energy_above_hull_meV_per_atom": 49, "magnetic_order": "ferrimagnetic", "kind_of_order_is_decided_in_this_method": false}, "notes_on_the_results": {"notes": ["The density has maxima away from the nuclei, whose 0.64 electrons per formula unit belong to no atom.", "The remaining notes are on the crystal's structure and ground state.", "The magnetic order is undecided, since the lowest states are too close to rank with confidence."]}, "run_times": {"this_property": ["Our DFT code, r²SCAN single point with Bader charges (16 atoms, 486 k-points, spin-polarised): 6.3 min on 16 vCPUs (AMD EPYC)."]}}